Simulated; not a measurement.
{"material": "amorphous In₄₁Sn₃₂Zn₂₇ oxide", "nominal_atomic_percent": {"In": 16.24, "O": 60.4, "Sn": 12.67, "Zn": 10.69}, "how_its_cells_were_made": "The learned potential PET-MAD-S 1.6 cooled 6 melts of about 98 atoms (starting temperature 3500 to 3800 K) at 77 to 85 K/ps, with its pressure corrected to DFT's, to 45% of their starting temperature, and then to 300 K in a few ps. VASP, in r²SCAN+rVV10 without spin, then relaxed each glass's atoms and volume at 0 K. Springs kept the hot anions from pairing. So fast a quench leaves more disorder than a real glass has, and the composition may really crystallise or unmix.", "cell": "Number 3 of 6. One cell's values scatter about the glass's.", "atoms_in_the_cell": {"In": 16, "O": 61, "Sn": 13, "Zn": 11}, "structure": {"method": "A learned potential's quench, last relaxed in r²SCAN+rVV10 by our DFT code.", "cubic_cell_side_angstrom": 10.875, "positions_angstrom": {"In": [[9.66, 9.43, 1.28], [0.56, 5.98, 6.52], [2.79, 1.82, 4.45], [3.37, 6.47, 4.94], [2.14, 8.66, 9.78], [2.03, 5.65, 9.37], [0.48, 0.54, 9.83], [2.94, 2.52, 10.29], [8.02, 9.08, 5.88], [7.53, 5.79, 6.9], [8.73, 2.46, 9.03], [5.11, 8.32, 7.76], [7.97, 10.25, 9.24], [8.27, 6.76, 3.15], [10.56, 10.74, 6.74], [3.71, 7.52, 1.74]], "O": [[9.55, 6.58, 7.33], [0.78, 9.92, 8.47], [5.13, 8.61, 3.08], [10.8, 4.05, 5.52], [0.97, 5.24, 2.42], [2.73, 3.06, 6.14], [6.98, 6.11, 10.45], [5.03, 2.34, 7.3], [9.87, 2.44, 2.97], [3.5, 0.27, 5.69], [8.87, 0.16, 5.37], [4.79, 2.81, 3.79], [6.11, 10.14, 6.07], [7.72, 8.32, 1.79], [2.27, 8.66, 2.92], [6.14, 3.72, 10.33], [9.08, 9.49, 7.64], [10.39, 6.26, 10.01], [1.99, 3.04, 3.08], [6.02, 0.3, 0.96], [7.27, 1.14, 8.52], [3.47, 0.38, 2.92], [9.06, 5.47, 1.68], [7.05, 2.77, 2.04], [8.56, 4.02, 7.67], [1.29, 7.39, 8.19], [9.34, 0.77, 10.55], [9.01, 8.75, 10.24], [3.45, 9.34, 0.49], [3.59, 5.85, 3.05], [0.75, 9.31, 5.69], [6.02, 0.31, 3.69], [3.63, 4.2, 9.0], [1.84, 6.98, 0.24], [1.77, 4.16, 0.08], [10.43, 7.7, 2.21], [4.04, 7.1, 9.14], [8.87, 3.34, 0.05], [2.06, 1.69, 8.39], [6.2, 9.12, 9.55], [4.2, 5.7, 0.66], [0.7, 9.64, 0.31], [4.39, 1.04, 9.57], [0.28, 10.33, 2.96], [9.22, 8.11, 4.47], [4.07, 2.89, 1.15], [5.79, 5.18, 7.89], [3.87, 8.32, 5.8], [1.77, 1.11, 0.48], [7.35, 2.78, 5.15], [7.93, 5.33, 4.85], [5.08, 5.09, 5.36], [6.78, 7.67, 6.79], [3.5, 9.7, 8.16], [1.22, 6.79, 4.78], [8.57, 0.04, 2.27], [2.8, 5.67, 6.77], [0.71, 1.35, 5.51], [10.38, 1.66, 8.04], [6.55, 5.4, 2.54], [0.68, 4.43, 8.13]], "Sn": [[7.39, 4.57, 0.87], [8.77, 1.82, 1.44], [0.04, 6.16, 1.0], [0.9, 2.79, 6.95], [0.45, 8.43, 3.92], [4.21, 4.2, 6.98], [5.2, 1.61, 2.23], [5.14, 5.47, 9.79], [3.73, 0.8, 7.63], [2.84, 4.42, 1.85], [6.3, 4.14, 4.09], [2.02, 10.36, 1.75], [4.65, 9.85, 4.58]], "Zn": [[6.99, 0.94, 5.36], [4.94, 10.29, 10.52], [8.95, 3.64, 5.57], [7.31, 7.9, 10.81], [2.15, 8.78, 6.87], [0.27, 3.8, 3.5], [10.05, 0.76, 3.94], [9.73, 5.12, 8.73], [10.16, 8.03, 8.66], [6.7, 9.86, 2.34], [5.85, 2.3, 9.12]]}}, "density": {"method": "The volume that VASP's r²SCAN+rVV10 gave after the learned potential's quench.", "known_error": "It was 4% from the measured density (root mean square) in 45 oxide glasses and dense films.", "g_per_cm3": 6.55}, "thermal_conductivity": {"method": "Calculated by the harmonic theory of Allen and Feldman, in r²SCAN+rVV10 without spin, by our plane-wave PAW DFT code. That relaxed the cell's atoms again at its volume, to 0.003 eV/Å, and found its force constants by perturbation theory, at 500 eV and Γ. They were interpolated to 4×4×4 wavevectors, with the long-ranged forces of the Born charges. A mode's diffusivity sums its couplings to the others by the heat flux, and we gave that sum's delta function a Gaussian's standard deviation of 1 meV, which is four spacings of the lower half of the modes. The modes have Bose–Einstein statistics, and the structure is frozen at every temperature. Anharmonicity, the long free paths of sound waves, any electrons' heat and a film's interfaces are left out.", "known_error": "It usually reads low, and it failed its check on films. For about 55 bulk oxide glasses at room temperature, it gave a median 0.8 of the measured value, and 0.65 to 1.1 for eight in ten. About a quarter of those were measured as diffusivities, which we multiplied by our own heat capacities. For 19 oxide and nitride films the median was 0.8 too, but that range was 0.5 to 1.6, and it predicted the changes between one laboratory's films no better than assuming none. In–Zn and In–Ga–Zn oxides read 0.45 to 0.75, and no oxide of Hf or Zr could be checked. Other temperatures are nearly unchecked, and the cold values can be much lower still, as Si₃N₄'s was at 100 K.", "cautions": ["Some of these results are doubtful; see the notes after them."], "at_300_k_w_per_m_k": 0.789, "along_x_y_and_z_at_300_k_w_per_m_k": [0.755, 0.826, 0.785], "by_temperature_w_per_m_k": {"100 K": 0.443, "150 K": 0.581, "200 K": 0.677, "250 K": 0.743, "300 K": 0.789, "400 K": 0.844, "500 K": 0.874, "600 K": 0.891}, "notes_on_the_results": {"cautions": ["In this cell, the Bragg reflections are near or over our limit for a glass, so there may be some crystalline order."]}}, "dielectric_response": {"method": "Perturbation theory in r²SCAN+rVV10 by our DFT code, on a shifted 2×2×2 mesh, with the ions' part from the harmonic modes at Γ. One soft mode can dominate that part in a cell.", "known_error": "These weren't themselves checked against measurements. In 356 oxide cells both constants were a median 2% above those of a method in VASP, whose static constant erred by about 25% against measured oxides. That one was 1.6 to 1.8 times too high for five of nine films with much La or Zr, and only 0.4 to 0.6 of the four highest measured constants, those of Nb₂O₅, SrTa₂O₆, LaLuO₃ and a bismuth borate.", "electronic_dielectric_constant": 4.39, "static_dielectric_constant": 15.5, "mean_born_charges_e": {"In": 3.29, "O": -2.11, "Sn": 4.01, "Zn": 2.15}}, "run_times": ["r²SCAN+rVV10 relaxation, perturbation theory with a field and Allen–Feldman sums in our DFT code (101 atoms): 725 s on 16 vCPUs (AMD EPYC)."]}